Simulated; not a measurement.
{"formula": "KTl2SbBr6", "space_group": "R3", "property": "effective masses", "method": {"name": "r²SCAN+rVV10 without spin–orbit coupling or phonons, as the bare bands' conductivity masses, averaged over each edge's carriers at 300 K", "program": "The DFT code and BoltzTraP2 26.3.1"}, "notes": ["A carrier's mass is the harmonic mean over directions.", "The distance to the next band is the least at one k-point, among the states within 0.1 eV of the edge.", "A density-of-states mass gives the effective density of states at 300 K, and can lie under the conductivity mass where a band isn't parabolic.", "Spin–orbit coupling on its heavy atoms can change the masses markedly.", "Coordinates of k are in the reciprocal axes of the conventional cell.", "The remaining notes are on the crystal's structure and ground state.", "Without spin–orbit coupling, the gap in r²SCAN+rVV10 of a halide of Tl or Pb is typically about 10% too narrow.", "With spin–orbit coupling a gap in r²SCAN+rVV10 is usually too narrow, so it needn't be nearer the real one than the gap without."], "caution": "Some of these results are doubtful; see the notes after them.", "values": {"electron_mass_mₑ": 1.7, "electron_masses_by_direction_mₑ": {"in the ab plane": 1.7, "along c": 1.8}, "electron_density_of_states_mass_mₑ": 1.5, "effective_density_of_conduction_states_at_300_K_per_cm3": 4.8e+19, "conduction_bottom_at": "zone-boundary point k = (0, 0, 1.5)", "distance_to_the_next_conduction_band_eV": 0.42, "hole_mass_mₑ": 4.9, "hole_masses_by_direction_mₑ": {"in the ab plane": 4.0, "along c": 8.5}, "hole_density_of_states_mass_mₑ": 4.5, "effective_density_of_valence_states_at_300_K_per_cm3": 2.4e+20, "valence_top_at": "zone-boundary point k = (0, 0, 1.5)", "distance_to_the_next_valence_band_eV": 0.46}, "structure": {"cell": {"a": 8.205, "c": 18.648}, "sites": [["K", "3a", 0, 0, 0], ["Tl", "3a", 0, 0, 0.224], ["Tl", "3a", 0, 0, 0.7414], ["Sb", "3a", 0, 0, 0.5139], ["Br", "9b", 0.0226, 0.7445, 0.6058], ["Br", "9b", 0.0713, 0.3459, 0.1019]], "relaxed_in": "r²SCAN+rVV10", "starting_structure": "a calculated one from the Alexandria database"}, "ground_state": {"method": "r²SCAN+rVV10", "program": "dft", "energy_above_hull_meV_per_atom": 51, "magnetic_order": "none"}, "notes_on_the_results": {"notes": ["The remaining notes are on the crystal's structure and ground state.", "The crystal's relaxation moved far from the starting structure."], "on_the_method": {"known_error": "We have no test on bands as narrow as its holes', whose masses depend strongly on the functional, and whose real carriers often hop as small polarons."}}, "run_times": {"this_property": ["r²SCAN+rVV10 single point with band energies, 2 runs (10 atoms, 3×3×3 k-mesh): 10 s (bands at 26 k-points) and 11 s (bands at 30 k-points) on 4 vCPUs (AMD EPYC).", "r²SCAN+rVV10 single point with band energies, 3 runs (10 atoms, 3×3×3 k-mesh): from 10 s (bands at 214 k-points) to 37 s (bands at 320 k-points) on 16 vCPUs, summing to 72 s.", "BoltzTraP2, band interpolation and Boltzmann transport (10 atoms, 4 bands, 242 irreducible k-points): 3 s on 4 vCPUs (AMD EPYC).", "Together these used 21 vCPU-minutes."]}}